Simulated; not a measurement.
{"formula": "InN", "crystal": "InN", "space_group": "P6_3mc", "property": "how much a point defect lowers the lattice thermal conductivity", "of": {"defect": "Hf on In's site", "site": "2b (0.3333, 0.6667, -0.0022)", "charge": 1, "unpaired_electrons": 0, "guest's_distance_from_that_site_in_r²SCAN_Å": 0.01, "masses_amu": {"Hf": 178.5, "In": 114.8}, "1e20_per_cm3_as_percent_of_the_atoms": 0.16}, "series": ["Defects on In's site in InN, at a charge of +1, as scatterers of heat", "Hf on In's site in InN, at each charge, as a scatterer of heat", "Hf on In's site in different crystals, at a charge of +1, as a scatterer of heat"], "method": {"programs": "VASP 6.6.1 for the forces, phono3py 4.13 for three-phonon scattering and the Boltzmann equation, FourPhonon 1.3 for four-phonon scattering, and our own scripts for the sum over the three lowest branches, isotope scattering (by Tamura's formula), relaxations, force constants and T-matrix", "steps": ["The defect's spin and starting structure were taken from a separate search of ours in VASP, among several structures. By that search's energies in r²SCAN, set against HSE06's band edges, this is its stable charge for Fermi levels from 0 to 0.67 eV above the valence-band top, in a gap of 0.68 eV.", "It was relaxed in r²SCAN in supercells of 72 and 192 sites, and from r²SCAN's structure in HSE06 and in PBEsol in 72, each at that method's own lattice constants, in a uniform background charge. Since one k-point can distort a defect in the small supercell, r²SCAN relaxed it there with 3 symmetric ones, and the force that one alone then leaves was taken out of the other two methods' relaxations. Its distances and stretching constants are given for the large supercell in r²SCAN, and for the small one in the other two.", "In each of those, force constants were calculated for the guest and its first neighbours, and for any far-moved or spin-bearing atoms and their neighbours, by moves of ±0.02 Å, with symmetry used for equivalent atoms. In r²SCAN's small supercell that was done for the nearest 18 atoms, out to about the second neighbours, and every method takes the outer ones' part from there. HSE06 and PBEsol take the change from the small supercell to the large one from r²SCAN. Further out, to about 10 Å, the change in the force constants comes from the defect's strain and the pure crystal's third-order constants.", "Each phonon's rate of scattering is the T-matrix's, which holds to all orders for one defect in an endless crystal (after Mingo and others, 2010). It's averaged over the defect's orientations, multiplied by the concentration, and added to the phonon's other rates. A rate that is given for a frequency is a weighted mean over the phonons within about 12% of it, each scaled to it as the fourth power (or within about 20% and as the square, for the pure crystal's). So near a sharp resonance it can be far from the rate at that very frequency. Mass and bonds interfere, so their separate parts don't add up to the whole. A resonance here is a frequency at which one scattering channel's phase shift rises through an odd multiple of π/2, where that channel scatters as strongly as it can. It may be sharp or very broad, and is counted only if the shift goes on by at least 0.1π before it falls back. The shifts are found with the crystal's spectrum smoothed over about 0.2% of its highest frequency, so a resonance that needs a sharper feature of that spectrum, such as a flat band's edge, isn't counted. In 200 tests on coarser grids of frequencies and wavevectors, 96% gave the same result within 3%. In the others the lowest resonance moved by up to 60%, or was found on only one grid.", "The pure crystal was relaxed in each method, at 0 K and with no thermal expansion. HSE06's was relaxed in r²SCAN with the hybrid's change in the forces and stress added, as found in a supercell of 72 atoms.", "Its harmonic force constants come from moving each atom by ±0.02 Å, in r²SCAN in a supercell of 192 atoms. HSE06's and PBEsol's are those, plus the method's own difference from r²SCAN in 72 atoms. Each supercell has one k-point, away from Γ, and a cutoff of 420 eV. The dipoles' long-range part has VASP's Born charges in PBEsol, and the electronic permittivity in HSE06 from our DFT code. It's multiplied by 1.08 in HSE06 and 0.89 in PBEsol, as fitted to their distant force constants.", "Its third- and fourth-order constants were fitted to the forces in small, randomly shaken supercells, in r²SCAN and in PBEsol. HSE06 has no fit of its own. It takes r²SCAN's, with the third order multiplied by 1.02, the ratio of the two methods' cubic forces in one shaken supercell.", "The conductivity is the lattice's alone, with three-phonon, four-phonon and natural isotope scattering, and is a mean over directions unless one is named. Relaxation times were summed over a mesh of 10,625 wavevectors, except in the three lowest branches, which our own script summed over 6,000 distinct ones that crowd towards Γ. There the three- and four-phonon rates are interpolated, with the three-phonon ones near Γ calculated on meshes two and four times as fine. For longer waves than were calculated, both are taken to fall as the square of the frequency. What the full solution of the Boltzmann equation adds to the relaxation times' result was taken from a mesh of 2,025 wavevectors, and the tunnelling between branches was added."], "known_error": "This method missed our pass mark against measurements at 300 K. For 11 impurities that give few free carriers, r²SCAN's added thermal resistivity is typically off by a factor of 1.6, either way, where the mark was 1.5. The worst three are off by 2.5 to 3, and the conductivity itself typically by 22%. Of 21 pairs of their samples that differ clearly, 15 are in the right order. A twelfth impurity gave no result. It's much worse for dopants that give free carriers. For five in Si, 3C-SiC and GaN, the measured added resistivity is typically four times r²SCAN's, and can be far more, probably because the carriers' own scattering is left out. So these values aren't those of a crystal with that many free carriers. The change in the force constants is cut off beyond the nearest atoms, in every method alike. Against r²SCAN's own forces for a frozen sound wave, on ten dopants, that put the bonds' part of the scattering off by about 10% in the middle of the acoustic band, and by a typical factor of 1.5 (2.7 at worst) at the lowest frequencies tested, either way. Against published calculations of 12 defects, r²SCAN's added resistivity is within 40% for nine. For three shallow dopants it's about two to four times smaller than theirs, which we haven't explained."}, "results": {"r²SCAN": {"mean_conductivity_at_300_K_without_free_carriers_W_per_m_K": {"pure": 114, "1e17 per cm³": 114, "1e18 per cm³": 113, "1e19 per cm³": 110, "1e20 per cm³": 89.7, "1e21 per cm³": 40.2}, "defects_per_cm3_that_lower_it_by": {"a tenth": 3.8e+19, "half": 4.7e+20}, "with_1e20_defects_per_cm3": {"fall_at_300_K_percent": 21, "added_thermal_resistivity_at_300_K_m_K_per_kW": 2.4, "conductivity_at_300_K_with_part_of_the_scattering_W_per_m_K": {"the change of mass alone": 80.1, "the change of the bonds alone": 85.1}, "other_conductivities_W_per_m_K": {"across c, at 300 K": {"pure": 111, "with_defects": 87.7}, "along c, at 300 K": {"pure": 120, "with_defects": 93.8}, "at 200 K": {"pure": 196, "with_defects": 136}, "at 400 K": {"pure": 78.2, "with_defects": 65.8}, "at 600 K": {"pure": 46.4, "with_defects": 41.7}, "with boundaries that limit free paths to 20 nm, at 300 K": {"pure": 12.7, "with_defects": 11.7}, "with boundaries that limit free paths to 100 nm, at 300 K": {"pure": 35.3, "with_defects": 30.9}, "with boundaries that limit free paths to 1000 nm, at 300 K": {"pure": 80.0, "with_defects": 64.1}}, "below_which_half_of_the_heat_is_carried_by_relaxation_times_at_300_K": {"frequency_THz": {"pure": 2.7}, "free_path_nm": {"pure": 260}}, "mean_scattering_rates_of_phonons_at_300_K_per_ns": {"0.5 THz": {"by_the_defects": 0.0095, "by_their_mass_alone": 0.0064, "by_their_bonds_alone": 0.0034, "in_the_pure_crystal": 1.4}, "1 THz": {"by_the_defects": 0.15, "by_their_mass_alone": 0.12, "by_their_bonds_alone": 0.057, "in_the_pure_crystal": 3.0}, "1.5 THz": {"by_the_defects": 0.7, "by_their_mass_alone": 0.79, "by_their_bonds_alone": 0.32, "in_the_pure_crystal": 5.3}, "2 THz": {"by_the_defects": 2.1, "by_their_mass_alone": 4.4, "by_their_bonds_alone": 1.1, "in_the_pure_crystal": 11}, "3 THz": {"by_the_defects": 6.1, "by_their_mass_alone": 17, "by_their_bonds_alone": 9.9, "in_the_pure_crystal": 38}, "4 THz": {"by_the_defects": 5.6, "by_their_mass_alone": 13, "by_their_bonds_alone": 27, "in_the_pure_crystal": 25}}}, "lowest_resonance": "none up to 5.7 THz, below which over 90% of the pure crystal's heat is carried", "the_guest's_neighbours": [{"to": "4 N", "distance_Å": 2.07, "stretching_constant_eV_per_Å2": 11.9}], "In's_neighbours_in_the_pure_crystal": [{"to": "3 N", "distance_Å": 2.16, "stretching_constant_eV_per_Å2": 7.0}, {"to": "1 N", "distance_Å": 2.17, "stretching_constant_eV_per_Å2": 6.5}], "principal_stiffnesses_against_moving_that_atom_alone_eV_per_Å2": {"Hf": [24.4, 26.4, 26.4], "In in the pure crystal": [13.9, 14.7, 14.7]}}, "HSE06": {"mean_conductivity_at_300_K_without_free_carriers_W_per_m_K": {"pure": 128, "1e17 per cm³": 128, "1e18 per cm³": 127, "1e19 per cm³": 124, "1e20 per cm³": 99.2, "1e21 per cm³": 44.2}, "defects_per_cm3_that_lower_it_by": {"a tenth": 3.5e+19, "half": 4.4e+20}, "with_1e20_defects_per_cm3": {"fall_at_300_K_percent": 22, "added_thermal_resistivity_at_300_K_m_K_per_kW": 2.3, "conductivity_at_300_K_with_part_of_the_scattering_W_per_m_K": {"the change of mass alone": 88.5, "the change of the bonds alone": 94.5}, "other_conductivities_W_per_m_K": {"across c, at 300 K": {"pure": 126, "with_defects": 97.7}, "along c, at 300 K": {"pure": 132, "with_defects": 102}, "at 200 K": {"pure": 221, "with_defects": 151}, "at 400 K": {"pure": 87.6, "with_defects": 72.8}, "at 600 K": {"pure": 52.0, "with_defects": 46.4}, "with boundaries that limit free paths to 20 nm, at 300 K": {"pure": 13.3, "with_defects": 12.2}, "with boundaries that limit free paths to 100 nm, at 300 K": {"pure": 37.6, "with_defects": 32.7}, "with boundaries that limit free paths to 1000 nm, at 300 K": {"pure": 87.7, "with_defects": 69.1}}, "below_which_half_of_the_heat_is_carried_by_relaxation_times_at_300_K": {"frequency_THz": {"pure": 2.8}, "free_path_nm": {"pure": 280}}, "mean_scattering_rates_of_phonons_at_300_K_per_ns": {"0.5 THz": {"by_the_defects": 0.0083, "by_their_mass_alone": 0.0057, "by_their_bonds_alone": 0.0028, "in_the_pure_crystal": 1.1}, "1 THz": {"by_the_defects": 0.13, "by_their_mass_alone": 0.1, "by_their_bonds_alone": 0.047, "in_the_pure_crystal": 2.6}, "1.5 THz": {"by_the_defects": 0.63, "by_their_mass_alone": 0.68, "by_their_bonds_alone": 0.25, "in_the_pure_crystal": 4.8}, "2 THz": {"by_the_defects": 1.9, "by_their_mass_alone": 3.5, "by_their_bonds_alone": 0.87, "in_the_pure_crystal": 9.6}, "3 THz": {"by_the_defects": 6.9, "by_their_mass_alone": 20, "by_their_bonds_alone": 7.7, "in_the_pure_crystal": 38}, "4 THz": {"by_the_defects": 5.0, "by_their_mass_alone": 14, "by_their_bonds_alone": 22, "in_the_pure_crystal": 25}}}, "lowest_resonance": "none up to 5.9 THz, below which over 90% of the pure crystal's heat is carried", "the_guest's_neighbours": [{"to": "4 N", "distance_Å": 2.06, "stretching_constant_eV_per_Å2": 11.7}], "In's_neighbours_in_the_pure_crystal": [{"to": "4 N", "distance_Å": 2.16, "stretching_constant_eV_per_Å2": 6.9}], "principal_stiffnesses_against_moving_that_atom_alone_eV_per_Å2": {"Hf": [24.7, 26.8, 26.8], "In in the pure crystal": [14.2, 15.1, 15.1]}}, "PBEsol": {"mean_conductivity_at_300_K_without_free_carriers_W_per_m_K": {"pure": 109, "1e17 per cm³": 109, "1e18 per cm³": 108, "1e19 per cm³": 105, "1e20 per cm³": 85.4, "1e21 per cm³": 38.0}, "defects_per_cm3_that_lower_it_by": {"a tenth": 3.8e+19, "half": 4.6e+20}, "with_1e20_defects_per_cm3": {"fall_at_300_K_percent": 21, "added_thermal_resistivity_at_300_K_m_K_per_kW": 2.5, "conductivity_at_300_K_with_part_of_the_scattering_W_per_m_K": {"the change of mass alone": 77.1, "the change of the bonds alone": 82.3}, "other_conductivities_W_per_m_K": {"across c, at 300 K": {"pure": 106, "with_defects": 83.6}, "along c, at 300 K": {"pure": 115, "with_defects": 89.0}, "at 200 K": {"pure": 188, "with_defects": 130}, "at 400 K": {"pure": 74.4, "with_defects": 62.5}, "at 600 K": {"pure": 43.9, "with_defects": 39.5}, "with boundaries that limit free paths to 20 nm, at 300 K": {"pure": 12.3, "with_defects": 11.3}, "with boundaries that limit free paths to 100 nm, at 300 K": {"pure": 33.9, "with_defects": 29.6}, "with boundaries that limit free paths to 1000 nm, at 300 K": {"pure": 76.4, "with_defects": 61.1}}, "below_which_half_of_the_heat_is_carried_by_relaxation_times_at_300_K": {"frequency_THz": {"pure": 2.6}, "free_path_nm": {"pure": 280}}, "mean_scattering_rates_of_phonons_at_300_K_per_ns": {"0.5 THz": {"by_the_defects": 0.011, "by_their_mass_alone": 0.0069, "by_their_bonds_alone": 0.0044, "in_the_pure_crystal": 1.4}, "1 THz": {"by_the_defects": 0.17, "by_their_mass_alone": 0.13, "by_their_bonds_alone": 0.074, "in_the_pure_crystal": 3.1}, "1.5 THz": {"by_the_defects": 0.8, "by_their_mass_alone": 0.88, "by_their_bonds_alone": 0.41, "in_the_pure_crystal": 5.5}, "2 THz": {"by_the_defects": 2.4, "by_their_mass_alone": 5.2, "by_their_bonds_alone": 1.4, "in_the_pure_crystal": 11}, "3 THz": {"by_the_defects": 5.8, "by_their_mass_alone": 16, "by_their_bonds_alone": 10, "in_the_pure_crystal": 37}, "4 THz": {"by_the_defects": 5.1, "by_their_mass_alone": 12, "by_their_bonds_alone": 28, "in_the_pure_crystal": 23}}}, "lowest_resonance": "none up to 5.5 THz, below which over 90% of the pure crystal's heat is carried", "the_guest's_neighbours": [{"to": "4 N", "distance_Å": 2.06, "stretching_constant_eV_per_Å2": 11.8}], "In's_neighbours_in_the_pure_crystal": [{"to": "4 N", "distance_Å": 2.16, "stretching_constant_eV_per_Å2": 6.8}], "principal_stiffnesses_against_moving_that_atom_alone_eV_per_Å2": {"Hf": [23.9, 25.7, 25.7], "In in the pure crystal": [13.5, 14.2, 14.2]}}}, "agreement": "At 300 K, 1e20 of these defects per cm³ lower the mean conductivity by 21% in r²SCAN, 22% in HSE06 and 21% in PBEsol. So the methods agree closely on the added resistivity, whose largest value is 1.11 times the smallest. Beside that of the In that it replaces, the guest's mean stiffness is 78% higher in r²SCAN, 76% higher in HSE06 and 80% higher in PBEsol. In every method the changes of mass and of the bonds scatter about equally. None of them has a resonance in the range that was searched.", "structure": {"host": {"cell_in_Å": {"r²SCAN": {"a": 3.552, "c": 5.729}, "HSE06": {"a": 3.541, "c": 5.712}, "PBEsol": {"a": 3.538, "c": 5.716}}, "sites_in_r²SCAN": [["In", "2b", 0.3333, 0.6667, -0.0022], ["N", "2b", 0.3333, 0.6667, 0.3772]], "starting_structure": "a measured one from the Crystallography Open Database"}, "the_guest's_place_in_r²SCAN_as_fractions_of_the_cell": [0.333, 0.667, 0.996], "nearby_atoms_in_r²SCAN_in_Å_from_the_guest_with_x_along_a_and_y_in_the_plane_of_a_and_b": [["Hf", 0.0, 0.0, 0.0], ["N", 0.0, 0.0, 2.06], ["N", 1.7, -0.98, -0.65], ["N", 0.0, 1.96, -0.65], ["N", -1.7, -0.98, -0.65], ["In", 1.78, -1.03, -2.87], ["N", 0.0, 0.0, -3.53], ["In", 0.0, 2.06, -2.87], ["In", -1.78, -1.03, -2.87], ["In", 1.78, -1.03, 2.87], ["In", 0.0, 2.06, 2.87], ["In", -1.78, -1.03, 2.87], ["In", -1.79, 3.08, 0.01], ["In", 1.78, -3.09, 0.01], ["In", 3.56, 0.01, 0.01], ["In", 1.79, 3.08, 0.01], ["In", -3.56, 0.01, 0.01], ["In", -1.77, -3.09, 0.01]]}, "notes": {"on all the methods": ["These values are for this defect alone, spread at random, with no clusters or precipitates. The higher concentrations may be far more than the crystal can dissolve.", "A charged defect comes with free carriers or with other defects that balance its charge, and their own scattering is left out, as is any heat that carriers conduct. For a shallow dopant, the free carriers can scatter more than the dopant does.", "The charge's pull on the ions is included only within the supercell. In 16 tests in r²SCAN, carrying it on to 11 Å by Coulomb's law typically raised the added resistivity by about 10% (from −4 to +21%), so it's probably a little low here, unless other charges screen that pull. The rates at the lowest frequencies typically rose by half, and at most nearly threefold, while some others fell. In 56 more tests it moved the lowest resonance by over 10% in about a tenth, and at most by a factor of two.", "Spin–orbit coupling is left out.", "In r²SCAN, the added resistivity at 1e20 per cm³ changes by 1.5% without the finest mesh of wavevectors, by relaxation times, and by 0.36% if the second neighbours' own force constants come from the strain alone.", "The pure crystal's band gap closes, or nearly so, at Γ in PBEsol. The supercells' k-points avoid Γ, and have a gap.", "The pure crystal's own force constants and scattering rates were calculated once beforehand, in 780 core-hours, which the runs below leave out.", "VASP prints its BRMIX warning once in a charged cell's first, rough run, since that starts from neutral atoms' density. That one is harmless."]}, "run_times": ["r²SCAN relaxation in VASP, 2 runs (72 to 192 atoms): 838 to 3,390 s each on 32 vCPUs (AMD EPYC, Intel Xeon).", "r²SCAN relaxation in VASP (72 atoms): 167 s on 16 vCPUs (AMD EPYC).", "r²SCAN force constants in VASP, 3 runs (72 atoms): 683 to 2,652 s each on 16 vCPUs (AMD EPYC, Intel Xeon).", "the change in the force constants, and the supercell's stability, 4 runs: 1 to 2 s each on 4 vCPUs (AMD EPYC, Intel Xeon).", "r²SCAN force constants in VASP, 3 runs (192 atoms): 3,109 to 6,876 s each on 32 vCPUs (AMD EPYC, Intel Xeon).", "the T-matrix, and the Boltzmann equation in phono3py, 3 runs: 210 to 273 s each on 16 vCPUs (AMD EPYC, Intel Xeon).", "the scattering's phase shifts, for any resonances, 3 runs: 65 to 77 s each on 16 vCPUs (Intel Xeon).", "HSE06 relaxation in VASP (72 atoms): 1,090 s on 32 vCPUs (Intel Xeon).", "HSE06 force constants in VASP, 3 runs (72 atoms): 2,033 to 2,828 s each on 32 vCPUs (AMD EPYC, Intel Xeon).", "PBEsol relaxation in VASP (72 atoms): 852 s on 16 vCPUs (AMD EPYC).", "PBEsol force constants in VASP (72 atoms): 1,113 s on 16 vCPUs (AMD EPYC)."]}